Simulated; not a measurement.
{"formula": "Ni9GaSi2", "space_group": "P4/mmm", "property": "relaxed structure and formation energy", "method": {"name": "r²SCAN", "program": "dft", "known_error": "On magnetic metals in our tests, it missed measured formation enthalpies by 0.08 eV per atom and volumes by 2% on average. Its competing phases and elements may have used any of our builds. Put on one zero, their energies agreed within 0.13 meV per atom in nine of ten, but about one magnetic run in fifty ended in another state."}, "notes": ["A learned potential took the relaxation's first steps, and DFT finished it. No distortion of lower symmetry was looked for, except any that an order of spins or orbitals brings, so the crystal may be unstable against one.", "The hull is built from a list of measured and predicted phases of these elements, in the same method. Most of those were relaxed by a learned potential and then loosely by DFT, which in a few left the potential's cell as it was.", "In our tests the cohesive energies of 22 transition metals missed by 0.4 eV per atom on average, and a compound carries its elements' errors in proportion.", "The states at the Fermi level are averaged over about 0.1 eV.", "A label such as Ni1 counts that element's sites, in the structure's order.", "The formation energy is relative to ferromagnetic fcc Ni, α-Ga and diamond Si.", "Our list of phases has no other structure of this formula, so none was compared."], "caution": "Some of these results are doubtful; see the notes after them.", "structure": {"cell": {"a": 3.49, "c": 10.467}, "sites": [["Ni", "1a", 0, 0, 0], ["Ni", "2e", 0, 0.5, 0.5], ["Ni", "2g", 0, 0, 0.3367], ["Ni", "4i", 0, 0.5, 0.1731], ["Ga", "1c", 0.5, 0.5, 0], ["Si", "2h", 0.5, 0.5, 0.3336]], "relaxed_in": "r²SCAN", "before_relaxation": {"source": "a calculated one from the Alexandria database", "space_group": "P4/mmm", "cell": {"a": 3.53, "c": 10.594}, "sites": [["Ni", "1a", 0, 0, 0], ["Ni", "2e", 0, 0.5, 0.5], ["Ni", "2g", 0, 0, 0.3371], ["Ni", "4i", 0, 0.5, 0.174], ["Ga", "1c", 0.5, 0.5, 0], ["Si", "2h", 0.5, 0.5, 0.334]]}}, "values": {"formation_energy_eV_per_atom": -0.385, "energy_above_hull_meV_per_atom": 0, "cohesive_energy_eV_per_atom": 4.89, "band_gap_eV": 0.0, "states_at_fermi_level_per_eV_per_atom": 0.61, "unenhanced_sommerfeld_coefficient_mJ_per_K2_per_mol_of_atoms": 1.44, "density_g_per_cm3": 8.52, "volume_Å3_per_atom": 10.62, "magnetic_order": "ferromagnetic", "kind_of_order_is_decided_in_this_method": true, "net_moment_μB_per_formula_unit": 1.44, "dimensions_of_bonding": 3, "is_polar": false, "nearest_neighbours_Å": {"Ni–Si": 2.42, "Ni–Ni": 2.44, "Ni–Ga": 2.47}, "neighbours": {"Ni1": "4 Ga at 2.47 Å and 8 Ni at 2.52 Å [cuboctahedron]", "Ni2": "8 Ni (4 at 2.44 and 4 at 2.47 Å) and 4 Si at 2.47 Å [cuboctahedron]", "Ni3": "8 Ni at 2.44 Å and 4 Si at 2.47 Å [cuboctahedron]", "Ni4": "2 Si at 2.42 Å, 8 Ni (2 at 2.44, 4 at 2.47 and 2 at 2.52 Å) and 2 Ga at 2.52 Å [cuboctahedron]", "Ga": "12 Ni (4 at 2.47 and 8 at 2.52 Å) [cuboctahedron]", "Si": "12 Ni (4 at 2.42 and 8 at 2.47 Å) [cuboctahedron]"}, "shortest_distances_of_other_pairs_Å": {"Si–Si": 3.48, "Ga–Ga": 3.49, "Ga–Si": 3.49}, "lowest_mixture_of_other_formulas": [{"formula": "Ni6GaSi", "space_group": "P4/mmm", "share_of_atoms": 0.667, "formation_energy_eV_per_atom": -0.36, "structure_is_from": "the Materials Project"}, {"formula": "Ni3Si", "space_group": "Pm-3m", "share_of_atoms": 0.333, "formation_energy_eV_per_atom": -0.437, "structure_is_from": "the Materials Project"}], "energy_above_that_mixture_meV_per_atom": 0}, "notes_on_the_results": {"notes": ["The relaxed crystal is itself among the listed phases, one from Alexandria.", "DFT often gives a metal weak moments that the real one lacks, so this one's may not be real."]}, "run_times": {"relaxation_and_ground_state": ["The learned potential PET-OMat, first guess at the structure, which DFT may not use (12 atoms): 6 s on 4 vCPUs (AMD EPYC).", "r²SCAN single point, 11 runs (12 atoms): from 9 s (384 k-points, light settings) to 32 s (384 k-points, spin-polarised, light settings) on 4 vCPUs (AMD EPYC), summing to 4.4 min.", "r²SCAN single point, 2 runs (12 atoms, spin-polarised): 12 s (384 k-points, light settings) and 16 s (726 k-points) on 16 vCPUs (AMD EPYC).", "r²SCAN relaxation (12 atoms, 288 k-points, spin-polarised, 6 steps): 16 s on 16 vCPUs (AMD EPYC).", "r²SCAN single point with band energies (12 atoms, 726 k-points, bands at 164 k-points, spin-polarised): 26 s on 16 vCPUs (AMD EPYC).", "Together these used 37 vCPU-minutes."]}}